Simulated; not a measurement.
{"formula": "Mg5RhAg", "space_group": "P4/mmm", "property": "relaxed structure and formation energy", "method": {"name": "r²SCAN", "program": "dft", "known_error": "On alloys and other crystals with few anions or none in our tests, it missed measured formation enthalpies by 0.05 eV per atom and volumes by 1.5% on average. Its competing phases and elements may have used any of our builds. Put on one zero, their energies agreed within 0.13 meV per atom in nine of ten, but about one magnetic run in fifty ended in another state."}, "notes": ["A learned potential took the relaxation's first steps, and DFT finished it. No distortion of lower symmetry was looked for, except any that an order of spins or orbitals brings, so the crystal may be unstable against one.", "The hull is built from a list of measured and predicted phases of these elements, in the same method. Most of those were relaxed by a learned potential and then loosely by DFT, which in a few left the potential's cell as it was.", "In our tests the cohesive energies of 22 transition metals missed by 0.4 eV per atom on average, and a compound carries its elements' errors in proportion.", "The states at the Fermi level are averaged over about 0.1 eV.", "A label such as Mg1 counts that element's sites, in the structure's order.", "The formation energy is relative to hcp Mg, fcc Rh and fcc Ag.", "Our list of phases has no other structure of this formula, so none was compared."], "values": {"formation_energy_eV_per_atom": -0.205, "energy_above_hull_meV_per_atom": 64, "cohesive_energy_eV_per_atom": 2.61, "band_gap_eV": 0.0, "states_at_fermi_level_per_eV_per_atom": 0.36, "unenhanced_sommerfeld_coefficient_mJ_per_K2_per_mol_of_atoms": 0.85, "density_g_per_cm3": 4.02, "volume_Å3_per_atom": 19.63, "magnetic_order": "none", "dimensions_of_bonding": 3, "is_polar": false, "nearest_neighbours_Å": {"Mg–Rh": 2.69, "Mg–Mg": 2.81, "Mg–Ag": 2.95}, "neighbours": {"Mg1": "8 Mg at 2.95 Å, 4 Ag at 3.25 Å and 2 Rh at 3.26 Å", "Mg2": "2 Rh at 2.69 Å, 7 Mg (1 at 2.81, 2 at 2.95 and 4 at 3.25 Å) and 2 Ag at 2.95 Å", "Rh": "10 Mg (8 at 2.69 and 2 at 3.26 Å)", "Ag": "12 Mg (8 at 2.95 and 4 at 3.25 Å) [cuboctahedron]"}, "lowest_mixture_of_other_formulas": [{"formula": "Mg44Rh7", "space_group": "F-43m", "share_of_atoms": 0.486, "formation_energy_eV_per_atom": -0.228, "structure_is_from": "the Materials Project"}, {"formula": "MgAg", "space_group": "Pm-3m", "share_of_atoms": 0.286, "formation_energy_eV_per_atom": -0.211, "structure_is_from": "the Materials Project"}, {"formula": "Mg2Rh", "space_group": "I4/mmm", "share_of_atoms": 0.229, "formation_energy_eV_per_atom": -0.429, "structure_is_from": "the Materials Project"}], "energy_above_that_mixture_meV_per_atom": 64}, "structure": {"cell": {"a": 4.593, "c": 6.512}, "sites": [["Mg", "1a", 0, 0, 0], ["Mg", "4i", 0, 0.5, 0.2841], ["Rh", "1b", 0, 0, 0.5], ["Ag", "1c", 0.5, 0.5, 0]], "relaxed_in": "r²SCAN", "before_relaxation": {"source": "a calculated one from the Alexandria database", "space_group": "P4/mmm", "cell": {"a": 4.571, "c": 6.726}, "sites": [["Mg", "1a", 0, 0, 0], ["Mg", "4i", 0, 0.5, 0.2882], ["Rh", "1b", 0, 0, 0.5], ["Ag", "1c", 0.5, 0.5, 0]]}}, "notes_on_the_results": {"notes": ["No lower state came from starting with parallel or opposed spins."]}, "run_times": {"relaxation_and_ground_state": ["The learned potential PET-MAD, first guess at the structure, which DFT may not use (7 atoms): 17 s on 4 vCPUs (AMD EPYC).", "r²SCAN single point, 8 runs: from 6 s (7 atoms, 64 k-points, spin-polarised) to 28 s (14 atoms, 128 k-points, spin-polarised, light settings) on 4 vCPUs (AMD EPYC), summing to 2.3 min.", "r²SCAN single point (14 atoms, 128 k-points, spin-polarised, light settings): 11 s on 16 vCPUs (AMD EPYC).", "r²SCAN relaxation (7 atoms, 256 k-points, 6 steps): 21 s on 4 vCPUs (AMD EPYC).", "r²SCAN relaxation (7 atoms, 640 k-points, 5 steps): 6 s on 16 vCPUs (AMD EPYC).", "r²SCAN single point with band energies (7 atoms, 360 k-points, bands at 157 k-points): 17 s on 4 vCPUs (AMD EPYC).", "Together these used 17 vCPU-minutes."]}}